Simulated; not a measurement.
{"formula": "CaMg2", "space_group": "P6_3/mmc", "property": "relaxed structure and ground state", "method": {"name": "vdW-DF2", "program": "VASP 6.6.1", "in_general": "The crystal is relaxed with density functional theory in VASP, a plane-wave PAW code, using vdW-DF2, a nonlocal van der Waals functional, with spin. DFT starts from a learned potential's guess (PET-MAD or PET-OMat) where that lies near the starting structure, and from the starting structure too where the guess goes far. A few collinear magnetic orders are tried wherever a moment survives, and the relaxation keeps the starting symmetry unless such an order lowers it. All this is at 0 K, for perfectly ordered crystals, without zero-point energy, spin–orbit coupling or a Hubbard U. VASP gives the energies, forces and stresses, and our own optimiser moves the atoms and the cell, with the stress corrected for the finite cutoff."}, "structure": {"cell": {"a": 6.244, "c": 10.025}, "sites": [["Ca", "4f", "1/3", "2/3", 0.0619], ["Mg", "2a", 0, 0, 0], ["Mg", "6h", 0.8301, 0.6602, 0.25]], "relaxed_in": "vdW-DF2", "starting_structure": "a measured one from the Crystallography Open Database", "before_relaxation": {"space_group": "P6_3/mmc", "cell": {"a": 6.261, "c": 10.157}, "sites": [["Ca", "4f", "1/3", "2/3", 0.0619], ["Mg", "2a", 0, 0, 0], ["Mg", "6h", 0.8313, 0.6626, 0.25]]}}, "values": {"volume_Å3_per_atom": 28.21, "density_g_per_cm3": 1.74, "formation_energy_eV_per_atom": -0.136, "band_gap_eV": 0.0, "magnetic_order": "none"}, "measured": ["Measured at an unlisted temperature: a = 6.261 Å and c = 10.157 Å (Amerioun et al., Inorganic Chemistry, 2003; COD 4313238). The relaxed volume is 1.8% smaller. In the measured cell, the relaxed fractional coordinates put every atom within 0.02 Å of its measured place."], "notes_on_the_results": {"notes": ["Relaxed CaMg₂: space group P6_3/mmc, 12 atoms in the primitive cell, 28.21 Å³ per atom, 1.74 g/cm³", "Neighbours: Ca has 12 Mg (3 at 3.59, 6 at 3.65 and 3 at 3.66 Å) and 4 Ca (1 at 3.77 and 3 at 3.81 Å). Mg1 has 6 Mg at 3.11 Å and 6 Ca at 3.66 Å [icosahedron]. Mg2 has 6 Mg (2 at 3.06, 2 at 3.11 and 2 at 3.18 Å) and 6 Ca (2 at 3.59 and 4 at 3.65 Å) [icosahedron].", "Formation energy: −0.136 eV per atom, from fcc Ca (space group Fm-3m) and hcp Mg (space group P6_3/mmc).", "Magnetism: no moments survive from a start with parallel spins.", "Band gap (vdW-DF2): none, so it is a metal. The density of states at the Fermi level, averaged over about 0.1 eV, is 0.62 per eV per atom."]}, "run_times": {"this_calculation": ["VASP, vdW-DF2 single point, 2 runs (12 atoms): 73 s (18 k-points, spin-polarised, light settings) and 2.9 min (196 k-points) on 16 vCPUs (AMD EPYC).", "The learned potential PET-OMat, finite-difference Hessian to precondition DFT's relaxation (12 atoms): 10 s on 4 vCPUs (AMD EPYC).", "VASP, vdW-DF2 relaxation (12 atoms, 75 k-points, 5 steps): 7.3 min on 16 vCPUs (AMD EPYC).", "VASP, vdW-DF2 single point with band energies (12 atoms, 196 k-points, bands at 60 k-points): 3.6 min on 16 vCPUs (AMD EPYC).", "Together these used 4.0 vCPU-hours."]}}